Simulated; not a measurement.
{"formula": "Ca2BiCrO6", "space_group": "P2_1/m", "property": "effective masses", "method": {"name": "r²SCAN+U without spin–orbit coupling or phonons, as the bare bands' conductivity masses, averaged over each edge's carriers at 300 K", "program": "The DFT code and BoltzTraP2 26.3.1"}, "notes": ["A carrier's mass is the harmonic mean over directions.", "The distance to the next band is the least at one k-point, among the states within 0.1 eV of the edge.", "Spin–orbit coupling on its heavy atoms can change the masses markedly.", "The moments are held in their order, which a real crystal may have lost at 300 K. Another order, even of nearly the same energy, can halve or double a heavy mass.", "These masses can depend strongly on the U, and with the same U two codes differed by a quarter in one of our tests. Real carriers in such a crystal may hop as small polarons, which are left out.", "Coordinates of k are in the reciprocal axes of the conventional cell.", "The remaining notes are on the crystal's structure and ground state.", "In our tests on oxides, the gap in r²SCAN with a U missed measured ones by 0.5 eV on average, and was about as often too wide as too narrow.", "r²SCAN+U can choose the wrong magnetic order, or give one to a crystal that really has none."], "caution": "Some of these results are doubtful; see the notes after them.", "values": {"electron_mass_mₑ": 0.76, "electron_masses_by_direction_mₑ": {"at 12° from c": 0.62, "at 12° from the normal to the bc plane": 0.78, "along b": 0.97}, "electron_density_of_states_mass_mₑ": 0.77, "effective_density_of_conduction_states_at_300_K_per_cm3": 1.7e+19, "conduction_bottom_at": "Γ", "distance_to_the_next_conduction_band_of_its_spin_eV": 1.05, "hole_mass_mₑ": 9.6, "hole_masses_by_direction_mₑ": {"at 8° from c": 4.7, "at 8° from the normal to the bc plane": 17, "along b": 25}, "hole_density_of_states_mass_mₑ": 9.4, "effective_density_of_valence_states_at_300_K_per_cm3": 7.3e+20, "valence_top_at": "zone-boundary point k = (0, 0.5, 0)", "distance_to_the_next_valence_band_of_its_spin_eV": 0.01}, "structure": {"cell": {"a": 5.441, "b": 7.956, "c": 5.654, "beta": 89.84}, "sites": [["Ca", "2e", 0.0198, 0.25, 0.4243], ["Ca", "2e", 0.4917, 0.25, 0.9542], ["Cr", "2a", 0, 0, 0], ["Bi", "2d", 0.5, 0, 0.5], ["O", "2e", 0.614, 0.25, 0.542], ["O", "2e", 0.9052, 0.25, 0.0328], ["O", "4f", 0.1912, 0.0554, 0.7034], ["O", "4f", 0.2983, 0.056, 0.1963]], "relaxed_in": "r²SCAN+U (U = 1 eV on Cr)", "starting_structure": "a guess, made by putting other elements into a known structure and scaling its cell"}, "ground_state": {"method": "r²SCAN+U", "program": "dft", "energy_above_hull_meV_per_atom": 117, "magnetic_order": "antiferromagnetic"}, "notes_on_the_results": {"notes": ["The gap of these bands, 0.83 eV, is well under HSE06's, 1.87, but HSE06 can overstate the gaps of such compounds, so either may be the nearer.", "The remaining notes are on the crystal's structure and ground state.", "The crystal lies 117 meV per atom above another structure of this formula, one from OQMD in space group Cmc2_1."], "on_the_method": {"known_error": "We have no test on magnets or on bands as narrow as its holes', whose masses depend strongly on the functional and the U, and whose real carriers often hop as small polarons."}}, "run_times": {"this_property": ["r²SCAN+U single point with band energies, 5 runs (20 atoms, 150 k-points, spin-polarised): from 35 s (bands at 301 k-points) to 60 s (bands at 320 k-points) on 16 vCPUs (AMD EPYC), summing to 3.8 min.", "BoltzTraP2, band interpolation and Boltzmann transport (20 atoms, 10 bands, 636 irreducible k-points): 10 s on 4 vCPUs (AMD EPYC).", "Together these used 61 vCPU-minutes."]}}